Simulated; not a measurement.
{"material": "amorphous Fe₅₀Cr₃₅B₁₅", "nominal_atomic_percent": {"B": 15.0, "Cr": 35.0, "Fe": 50.0}, "how_its_cells_were_made": "The learned potential PET-OMat-S 1.0 cooled 4 melts of about 100 atoms (starting temperature 2500 to 2700 K) at 68 to 74 K/ps, with its pressure corrected to DFT's, to 45% of their starting temperature, and then to 300 K in a few ps. VASP, in r²SCAN at one k-point, with collinear spin from a ferromagnetic start, then relaxed each glass's atoms and volume at 0 K. So fast a quench leaves more disorder than a real glass has, and the composition may really crystallise or unmix.", "cell": "Number 1 of 4. One cell's values scatter about the glass's.", "atoms_in_the_cell": {"B": 14, "Cr": 34, "Fe": 48}, "structure": {"method": "A learned potential's quench, relaxed in r²SCAN by VASP.", "cubic_cell_side_angstrom": 10.274, "positions_angstrom": {"B": [[4.05, 4.54, 4.64], [8.92, 4.8, 7.54], [7.73, 9.88, 7.07], [0.51, 8.12, 7.95], [0.27, 9.05, 3.75], [10.0, 6.15, 2.91], [2.56, 1.1, 3.01], [7.35, 4.0, 7.81], [6.96, 6.33, 0.42], [8.57, 7.18, 0.38], [1.95, 0.53, 10.25], [5.32, 1.11, 9.69], [9.19, 5.8, 6.04], [5.13, 4.37, 3.18]], "Cr": [[1.3, 2.77, 4.22], [0.4, 8.38, 0.07], [9.27, 8.03, 2.36], [4.2, 8.5, 2.03], [1.28, 4.61, 2.36], [8.18, 4.93, 9.65], [5.54, 2.84, 4.75], [6.45, 8.19, 6.2], [0.98, 6.34, 6.7], [6.09, 5.57, 8.84], [2.59, 4.1, 7.87], [0.21, 3.48, 6.52], [1.49, 7.44, 2.63], [9.27, 0.32, 2.49], [4.52, 1.79, 7.21], [1.33, 9.8, 1.94], [4.57, 7.77, 8.29], [3.55, 0.26, 8.75], [5.88, 5.61, 4.92], [6.39, 0.22, 1.47], [9.41, 6.72, 8.62], [0.17, 6.1, 0.68], [7.32, 3.82, 3.31], [2.79, 8.7, 10.11], [7.14, 7.86, 8.97], [6.08, 4.46, 0.92], [2.56, 9.45, 4.04], [7.9, 2.4, 0.85], [3.39, 3.0, 3.24], [8.65, 9.63, 4.93], [8.92, 7.94, 6.63], [8.33, 5.39, 1.88], [2.59, 8.3, 7.53], [8.43, 9.56, 0.56]], "Fe": [[1.19, 10.03, 8.48], [7.25, 1.35, 3.41], [2.68, 6.49, 0.92], [4.83, 8.07, 4.39], [8.92, 2.12, 4.93], [9.57, 2.79, 2.73], [5.45, 2.45, 1.91], [10.06, 0.98, 10.2], [4.78, 0.46, 3.36], [9.56, 0.89, 7.03], [0.07, 7.2, 4.67], [5.34, 9.34, 10.13], [3.85, 4.5, 1.43], [3.92, 6.08, 6.47], [8.04, 6.63, 4.3], [7.48, 0.72, 9.11], [7.83, 4.13, 5.77], [4.94, 6.91, 0.31], [7.28, 6.08, 6.99], [3.72, 0.64, 1.11], [1.87, 6.52, 8.99], [7.19, 1.95, 6.9], [1.95, 5.14, 4.73], [9.23, 9.39, 8.54], [1.28, 2.24, 8.94], [3.35, 1.2, 5.0], [3.65, 6.06, 3.27], [5.95, 6.3, 2.58], [9.99, 3.51, 0.47], [1.96, 4.29, 0.03], [0.65, 0.71, 4.4], [1.8, 1.35, 6.75], [8.91, 2.74, 8.55], [0.35, 4.62, 8.7], [2.57, 7.47, 5.13], [6.9, 8.03, 1.44], [6.23, 2.96, 9.2], [4.03, 9.51, 6.21], [1.6, 2.13, 1.43], [5.81, 10.0, 7.83], [3.08, 3.38, 5.87], [0.77, 9.18, 6.04], [9.7, 4.65, 4.28], [6.12, 0.33, 5.43], [3.99, 5.1, 9.32], [3.83, 2.66, 10.01], [6.83, 9.05, 3.51], [5.4, 4.1, 6.98]]}}, "density": {"method": "The volume that VASP's r²SCAN gave after the learned potential's quench.", "known_error": "Against 31 measured amorphous metals it was 3% high on average, and its root-mean-square error in a change was 9%.", "g_per_cm3": 7.04}}